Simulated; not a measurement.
{"formula": "La3In2Ga2", "space_group": "C2/m", "property": "orbital make-up of the electronic states", "method": {"name": "r²SCAN, with Löwdin's projections of the states", "program": "our DFT code", "known_error": "In our tests on 61 crystals, our DFT code and VASP agreed within 0.05 eV on a centre and 1 point on a share nine times in ten, but another choice of orbitals often changes a share by 10 to 60% of itself, and typically moves a centre by 0.1 eV, or by 0.3 for an early metal's d and 0.7 for a metal's p."}, "notes": ["Our DFT code projects the states on free atoms' orbitals, made orthogonal by Löwdin's method, and our own script averages over energy, so counts and shares are approximate.", "A shell's centre is the mean energy of the middle 80% of its filled states, over all its element's atoms, and its marks are the means around their 10% and 90% points. Its count includes its share of the bonds, so a formally empty shell has one too.", "Energies are from the Fermi level, and states are counted down to −12 eV, or −17 for La 5d, In 5s, In 5p, Ga 4s and Ga 4p. A shell may have gaps between its marks, so its centre is a mean and needn't be a level. Weight in a distant band can pull a mark far out, and the centre too.", "Densities of states are of both spins, and are converged to about 5%, except beside narrow peaks and in dips. Those at the Fermi level are averaged over about 0.1 eV, so beside a steep edge they take in its tail.", "The rest of the states lies in shells that aren't named, such as most elements' outer s, or in no orbital, as between the atoms. Most metals' empty p shells aren't projected on, so their neighbours' counts and shares take in part of that weight.", "The d shell of La is wide enough to take in part of the neighbours' states, so its weight in the filled states and at the Fermi level can be too high.", "The f shell of La is empty in the free atom, so its count is mixed in from other states, and its weight in the filled states and at the Fermi level depends much on the projection.", "These states are calculated without spin–orbit coupling, which would split In 5p."], "caution": "The crystal's structure or ground state is in some doubt; see the notes after the results.", "structure": {"cell": {"a": 12.107, "b": 4.246, "c": 8.654, "beta": 114.59}, "sites": [["La", "2a", 0, 0, 0], ["La", "4i", 0.1926, 0, 0.6539], ["In", "4i", 0.4692, 0, 0.6653], ["Ga", "4i", 0.311, 0, 0.0555]], "relaxed_in": "r²SCAN", "starting_structure": "a calculated one from the Alexandria database"}, "values": {"filled_shells": {"La 5d": {"electrons_per_atom": 2.0, "centre_eV": -1.55, "lower_mark_eV": -5.6, "upper_mark_eV": -0.2}, "La 4f": {"electrons_per_atom": 0.1, "centre_eV": -1.18, "lower_mark_eV": -4.0, "upper_mark_eV": -0.2}, "In 5s": {"electrons_per_atom": 1.1, "centre_eV": -5.34, "lower_mark_eV": -6.9, "upper_mark_eV": -2.9}, "In 5p": {"electrons_per_atom": 2.1, "centre_eV": -1.53, "lower_mark_eV": -4.5, "upper_mark_eV": -0.4}, "Ga 4s": {"electrons_per_atom": 1.0, "centre_eV": -6.44, "lower_mark_eV": -8.2, "upper_mark_eV": -3.1}, "Ga 4p": {"electrons_per_atom": 2.2, "centre_eV": -2.21, "lower_mark_eV": -6.2, "upper_mark_eV": -0.5}}, "states_at_the_fermi_level_per_eV_per_atom": 0.64, "mean_states_per_eV_per_atom_in_ranges_from_the_fermi_level": {"−1.5 to 0 eV": 0.84, "−0.3 to 0 eV": 0.67, "0 to 0.3 eV": 0.77, "0 to 1.5 eV": 0.73}, "shares_at_the_fermi_level_percent": {"La 5d": 64, "In 5p": 16, "Ga 4p": 9, "La 4f": 4, "In 5s": 1, "Ga 4s": 1, "the rest": 5}, "states_at_the_fermi_level_per_eV_per_atom_of_its_element": {"La 5d": 0.95, "La 4f": 0.064, "In 5s": 0.018, "In 5p": 0.36, "Ga 4s": 0.018, "Ga 4p": 0.21}}, "ground_state": {"method": "r²SCAN", "program": "our DFT code", "energy_above_hull_meV_per_atom": 44, "magnetic_order": "ferromagnetic", "kind_of_order_is_decided_in_this_method": false}, "notes_on_the_results": {"notes": ["Within 1.5 eV of the Fermi level the density of states, per eV and atom and averaged over about 0.1 eV, is highest (1.34) at the upper end of that range. Within 1.5 eV of the Fermi level it is lowest (0.41) at +0.95 eV.", "The remaining notes are on the crystal's structure and ground state.", "The magnetic order is undecided, since the lowest states are too close to rank with confidence. DFT often gives a metal weak moments that the real one lacks, so this one's may not be real."]}, "run_times": {"this_property": ["Our DFT code, r²SCAN single point with density of states, 2 runs (7 atoms, 17×17×17 k-mesh for the density of states, spin-polarised): 4.1 min (10×10×10 k-mesh) and 6.3 min (14×14×14 k-mesh) on 16 vCPUs (AMD EPYC)."]}}